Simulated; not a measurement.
{"formula": "CsTl2PuBr6", "space_group": "P2_1/c", "property": "relaxed structure and formation energy", "method": {"name": "r²SCAN+U (U = 1 eV on Pu)", "program": "dft", "known_error": "On 18 oxides and halides of Np and Pu in our tests, each left out of the fit of its elements' energies, it missed measured formation enthalpies by 0.04 eV per atom on average, but, partly against estimated enthalpies, it put some halides 0.05 to 0.27 too low."}, "notes": ["A learned potential took the relaxation's first steps, and DFT finished it. No distortion of lower symmetry was looked for, except any that an order of spins or orbitals brings, so the crystal may be unstable against one.", "The values with spin–orbit coupling rest on a further run, with no atom moved and the spins started along c. All the others leave it out.", "The hull is built from a list of measured and predicted phases of these elements, in the same method. Most of those were relaxed by a learned potential and then loosely by DFT, which in a few left the potential's cell as it was.", "The energies of the metals with a U, and of O₂, F₂ and Cl₂, each have a shift that is fitted to measured formation enthalpies.", "The density takes Pu's mass number as 244.", "A label such as Br1 counts that element's sites, in the structure's order.", "The formation energy is relative to bcc Cs, hcp Tl, Pu's fitted energy and solid Br₂.", "Our list of phases has no other structure of this formula, so none was compared.", "The moments on plutonium are the spins alone, without the orbital moment, which opposes the spin and is usually as large or larger. The real moments on plutonium, and their order, may be quite different, or they may vanish. With five 5f electrons plutonium's real moment is about 1 μB at most, and with six it is zero, so a larger spin here doesn't mean a larger real moment.", "Plutonium has no stable isotope, so this crystal is radioactive.", "The formation energy isn't corrected for spin–orbit coupling.", "In our tests on NpO₂ and PuO₂, the gap in r²SCAN+U was 0.9 to 1.4 eV too narrow (against the measured gaps in McCleskey et al., J. Appl. Phys. 113, 013515, 2013).", "With spin–orbit coupling a gap in r²SCAN+U is usually too narrow, so it needn't be nearer the real one than the gap without.", "r²SCAN+U can choose the wrong magnetic order, or give one to a crystal that really has none."], "caution": "Some of these results are doubtful; see the notes after them.", "structure": {"cell": {"a": 7.835, "b": 9.144, "c": 13.248, "beta": 121.32}, "sites": [["Cs", "2a", 0, 0, 0], ["Tl", "4e", 0.1999, 0.0623, 0.7238], ["Pu", "2d", 0.5, 0, 0.5], ["Br", "4e", 0.1543, 0.1524, 0.4682], ["Br", "4e", 0.2357, 0.7484, 0.8846], ["Br", "4e", 0.4356, 0.1101, 0.279]], "relaxed_in": "r²SCAN+U (U = 1 eV on Pu)", "before_relaxation": {"source": "a calculated one from the Alexandria database", "space_group": "P2_1/c", "cell": {"a": 8.012, "b": 9.112, "c": 13.737, "beta": 122.67}, "sites": [["Cs", "2a", 0, 0, 0], ["Tl", "4e", 0.2032, 0.0541, 0.7182], ["Pu", "2d", 0.5, 0, 0.5], ["Br", "4e", 0.1625, 0.1539, 0.472], ["Br", "4e", 0.2322, 0.7457, 0.8879], ["Br", "4e", 0.4296, 0.1099, 0.2836]]}}, "values": {"formation_energy_eV_per_atom": -1.612, "energy_above_hull_meV_per_atom": 28, "band_gap_eV": 1.98, "gap_is_direct": false, "least_direct_gap_eV": 2.0, "density_g_per_cm3": 5.18, "volume_Å3_per_atom": 40.54, "magnetic_order": "ferromagnetic", "kind_of_order_is_decided_in_this_method": false, "net_moment_μB_per_formula_unit": 5.0, "band_gap_with_spin_orbit_eV": 1.81, "dimensions_of_bonding": 3, "is_polar": false, "nearest_neighbours_Å": {"Pu–Br": 2.88, "Tl–Br": 3.27, "Cs–Br": 3.5}, "neighbours": {"Cs": "6 Br (2 at 3.50, 2 at 3.63 and 2 at 3.74 Å)", "Tl": "6 Br at 3.27 to 3.50 Å", "Pu": "6 Br (4 at 2.88 and 2 at 2.91 Å) [PuBr₆ octahedron, angles 87 to 93°]", "Br1": "1 Pu at 2.88 Å, 2 Tl at 3.27 and 3.32 Å and 1 Cs at 3.50 Å", "Br2": "1 Pu at 2.91 Å, 2 Tl at 3.39 and 3.50 Å and 1 Cs at 3.74 Å", "Br3": "1 Pu at 2.88 Å, 2 Tl at 3.28 and 3.39 Å and 1 Cs at 3.63 Å"}, "lowest_mixture_of_other_formulas": [{"formula": "Tl2PuBr5", "space_group": "Pnma", "share_of_atoms": 0.533, "formation_energy_eV_per_atom": -1.531, "structure_is_from": "Alexandria"}, {"formula": "Cs3PuBr6", "space_group": "P2_1/c", "share_of_atoms": 0.333, "formation_energy_eV_per_atom": -2.081, "structure_is_by_analogy": true}, {"formula": "TlBr", "space_group": "Cmcm", "share_of_atoms": 0.133, "formation_energy_eV_per_atom": -0.975, "structure_is_from": "the Materials Project"}], "energy_above_that_mixture_meV_per_atom": 28}, "notes_on_the_results": {"notes": ["Through its 6 Br, Tl shares edges with 1 Tl and 2 Pu, and corners with 4 Tl (Tl–Br–Tl 114 to 143°) and 2 Pu. Through its 6 Br, Pu shares edges with 4 Tl, and corners with 4 Tl. That count leaves out Cs.", "The magnetic order is undecided, since the lowest states are too close to rank with confidence. The spins lie 7.8 Å or more apart and hardly couple, so they would be paramagnetic at all but the lowest temperatures.", "Occupations of the f shells' natural orbitals, out of 1 for each spin, with U = 1 eV on Pu: Pu, majority 1.00 × 3, 0.99 × 2, 0.08, 0.07 and minority 0.04 × 2, 0.03, 0.01 × 3, 0.00. These 5f orbitals are found without spin–orbit coupling, which would mix them, so the real states are combinations of them.", "The electrons with a U may settle in several states, and this is the lowest that a search found in this cell.", "The band gap is indirect, from Γ to the zone-boundary point k = (0.5, 0, 0). Both edges of the gap belong to the majority spin. The least direct gap within one spin lies at the zone-boundary point k = (0.5, 0, 0). Here k is in the reciprocal axes of the conventional cell."]}, "run_times": {"relaxation_and_ground_state": ["The learned potential PET-OMat, first guess at the structure, which DFT may not use (20 atoms): 11 s on 4 vCPUs (AMD EPYC).", "r²SCAN+U single point, 5 runs (20 atoms, spin-polarised): from 1.7 min (8 k-points, light settings) to 4.8 min (12 k-points) on 4 vCPUs (Intel Xeon), summing to 14 min.", "r²SCAN+U single point, 8 runs (spin-polarised, light settings): from 23 s (20 atoms, 12 k-points) to 2.0 min (40 atoms, 8 k-points) on 16 vCPUs, summing to 7.3 min.", "r²SCAN+U search for the lowest filling of the orbitals, 2 runs (20 atoms, 4 k-points, spin-polarised, light settings): 86 s to 7.3 min each on 4 vCPUs (Intel Xeon).", "r²SCAN+U relaxation, 4 runs (spin-polarised): from 4.7 min (20 atoms, 48 k-points, 2 steps) to 10 min (20 atoms, 12 k-points, 12 steps) on 16 vCPUs (Intel Xeon), summing to 27 min.", "r²SCAN+U single point with band energies, 3 runs (20 atoms, spin-polarised): from 64 s (12 k-points, bands at 14 k-points) to 4.7 min (48 k-points, bands at 60 k-points) on 16 vCPUs (Intel Xeon), summing to 9.2 min.", "r²SCAN+U+SOC single point with band energies (20 atoms, 12 k-points, bands at 14 k-points): 7.8 min on 16 vCPUs (Intel Xeon).", "r²SCAN+U+SOC single point with band energies (20 atoms, 12 k-points, with a search for the band edges over many further k-points): 24 min on 32 vCPUs (Intel Xeon).", "Together these used 28 vCPU-hours."]}}